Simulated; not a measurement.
{"material": "amorphous Ge₆₃Ta₃₂Ti₅ oxide", "family": "optical oxide films and glasses", "design": {"base": "Ge", "second": "Ti", "second_percent": 5, "third": "Ta", "third_percent": 32, "fourth": null, "fourth_percent": 0}, "nominal_atomic_percent": {"Ge": 19.94, "O": 68.35, "Ta": 10.13, "Ti": 1.58}, "method": "One cell of this glass, which learned potentials quenched from the melt and DFT then relaxed. One cell's values scatter about the glass's. Springs kept the hot anions from pairing. So fast a quench leaves more disorder than a real glass has, and the composition may really crystallise or unmix. VASP then calculated the cells in r²SCAN+rVV10 at one k-point, without spin. A cell counts as relaxed if no force is over 0.15 eV/Å. A learned potential proposes how the ions follow a strain or a field, and directions in which it slides are pinned. That can leave one cell's modulus a fifth too high. The moduli are Voigt's averages, an upper bound. Neighbours are counted within 1.32 times the cation's usual distance to its three nearest anions, and their means are over the cations. The mean bond length averages each kind of bond's median. The formation energy is from the elements' crystals and molecules, whose runs had their own cutoff and k-meshes, with no correction. The electrons' responses are plain r²SCAN's. The spectrum is of independent electrons on a finer mesh, with the empty bands raised by HSE06's shift. Tauc's line is fitted where α is 30,000 to 200,000 per cm, and no gap is given where it ends well below the cells' lowest transitions. The index is at 633 nm, from ε∞ in a finite field, with that spectrum's dispersion.", "check_against_measurements": {"summary": "Against measurements on dense films and bulk glasses of oxides and oxynitrides, this method's mean error, and its root-mean-square error in a change, were: density 1% low and 5% (45 cases); Young's modulus 18% low and 21% (29 cases); index 1% high and 3% (34 cases); dielectric constant κ 3% low and 37% (76 cases); Tauc gap 13% low and 23% (31 cases, and 1 with no value). Over amorphous materials of all sorts, they were 1% high and 2% for 50 bond lengths, and 1% high and 13% for 53 coordination numbers. No formation energy or thermal conductivity was compared.", "properties": {"density": {"bar": "met", "least_change_taken_as_resolved": "12%"}, "Young's modulus": {"bar": "missed, with an error in a change of 21% (23% among films), against a bar of 11% and 64% for predicting no change", "least_change_taken_as_resolved": "26%"}, "refractive index": {"bar": "missed, with an error in a change of 4.1% among films, against a bar of 3.5% and 19% for predicting no change", "least_change_taken_as_resolved": "7%"}, "dielectric constant κ": {"bar": "missed, with an error in a change of 37% (45% among films), against a bar of 15% and 90% for predicting no change", "least_change_taken_as_resolved": "57%"}, "Tauc gap": {"bar": "missed, with an error in a change of 23%, against a bar of 9% and 39% for predicting no change", "least_change_taken_as_resolved": "26%"}, "mean bond length": {"bar": "missed, with an error in a change of 2.7% among films, against a bar of 2% and 22% for predicting no change", "least_change_taken_as_resolved": "4%"}, "mean coordination number": {"bar": "missed, with an error in a change of 13% (15% among films), against a bar of 10% and 69% for predicting no change", "least_change_taken_as_resolved": "17%"}}}, "atoms_in_the_cell": {"Ge": 20, "O": 69, "Ta": 10, "Ti": 2}, "density_g_per_cm3": 4.191, "youngs_modulus_gpa": 38.147, "mean_coordination": 4.469, "mean_bond_length_angstrom": 1.823, "formation_energy_ev_per_atom": -2.243, "static_dielectric_constant": 7.032, "refractive_index": 1.689, "tauc_gap_ev": 5.33, "bulk_modulus_gpa": 25.591, "shear_modulus_gpa": 15.24, "electronic_dielectric_constant": 2.775, "hse06_gap_between_levels_at_gamma_ev": 5.019, "failures": [], "structure_from_the_learned_potential": {"cubic_cell_side_angstrom": 12.104, "positions_angstrom": {"Ge": [[5.458, 7.14, 2.783], [4.059, 4.389, 2.725], [1.284, 1.675, 9.876], [3.913, 4.982, 5.851], [8.766, 7.258, 7.051], [7.283, 1.906, 5.24], [0.877, 4.509, 10.734], [7.548, 7.31, 9.833], [10.468, 3.572, 1.601], [10.509, 0.388, 1.551], [0.629, 10.463, 6.754], [11.671, 1.099, 7.41], [2.853, 3.788, 8.51], [5.632, 5.134, 8.549], [7.62, 12.04, 0.453], [7.986, 5.478, 3.586], [7.319, 11.332, 6.603], [7.885, 4.074, 7.196], [0.97, 11.259, 11.865], [7.121, 9.533, 2.207]], "O": [[2.133, 9.177, 3.735], [7.378, 11.713, 10.868], [7.165, 1.555, 0.879], [6.6, 10.95, 1.366], [8.609, 11.129, 5.392], [7.924, 5.797, 7.442], [0.328, 9.843, 11.034], [11.614, 10.83, 5.424], [2.956, 3.844, 6.768], [8.495, 6.072, 10.591], [2.947, 6.314, 5.299], [8.837, 9.351, 2.342], [11.373, 6.529, 1.113], [6.597, 9.626, 3.858], [6.927, 3.506, 5.813], [4.524, 8.086, 3.963], [0.907, 7.693, 5.793], [10.388, 3.464, 3.357], [9.278, 11.558, 0.758], [11.936, 9.499, 8.033], [9.778, 10.233, 10.097], [4.508, 4.192, 4.409], [11.719, 9.145, 1.928], [1.641, 5.503, 11.921], [6.011, 6.629, 9.367], [1.469, 4.688, 9.083], [1.949, 7.431, 1.501], [5.902, 10.403, 6.21], [0.911, 12.064, 7.436], [9.511, 7.836, 0.214], [9.482, 3.426, 7.026], [9.499, 4.661, 0.655], [10.069, 1.986, 1.043], [11.473, 1.843, 5.747], [7.407, 4.064, 2.715], [11.91, 1.936, 8.905], [12.054, 0.044, 0.83], [6.491, 1.533, 3.746], [4.82, 3.053, 1.904], [4.703, 5.845, 1.962], [11.048, 7.437, 10.198], [0.032, 3.969, 1.398], [8.858, 6.516, 2.52], [11.622, 4.779, 5.612], [6.813, 3.813, 8.568], [10.188, 0.214, 7.165], [6.829, 0.888, 6.576], [2.67, 2.087, 8.899], [5.193, 5.572, 6.886], [6.238, 8.135, 1.586], [1.098, 2.809, 11.172], [6.594, 6.524, 4.031], [8.977, 4.996, 4.931], [4.343, 8.359, 6.38], [0.481, 6.113, 3.476], [10.649, 7.775, 3.933], [7.571, 8.125, 6.089], [2.167, 9.787, 6.372], [7.165, 8.84, 10.594], [4.234, 4.461, 9.336], [2.096, 10.452, 0.85], [10.369, 7.116, 6.514], [2.386, 4.497, 2.452], [7.703, 10.813, 8.187], [9.025, 1.736, 4.959], [1.611, 0.103, 10.569], [10.529, 0.129, 3.281], [8.638, 8.078, 8.611], [11.291, 4.899, 10.719]], "Ta": [[10.191, 0.014, 5.179], [10.331, 3.513, 5.245], [10.063, 7.931, 2.044], [11.251, 9.175, 9.759], [1.442, 9.083, 2.012], [10.116, 6.102, 11.606], [1.008, 5.57, 1.672], [2.748, 8.225, 5.332], [11.653, 6.687, 5.053], [5.954, 8.727, 5.383]], "Ti": [[6.517, 2.558, 2.246], [7.956, 10.324, 9.88]]}}, "structure_relaxed_by_dft": {"cubic_cell_side_angstrom": 12.092, "positions_angstrom": {"Ge": [[5.477, 7.208, 2.801], [4.097, 4.406, 2.681], [1.301, 1.68, 9.835], [3.949, 5.001, 5.771], [8.844, 7.237, 7.08], [7.244, 1.919, 5.239], [0.788, 4.505, 10.682], [7.578, 7.343, 9.823], [10.443, 3.538, 1.61], [10.538, 0.34, 1.528], [0.571, 10.381, 6.754], [11.612, 1.044, 7.415], [2.805, 3.865, 8.46], [5.609, 5.208, 8.501], [7.633, 12.084, 0.489], [7.972, 5.522, 3.671], [7.277, 11.32, 6.604], [7.881, 4.065, 7.232], [0.953, 11.19, 11.759], [7.193, 9.566, 2.256]], "O": [[2.122, 9.202, 3.704], [7.292, 11.789, 10.901], [7.266, 1.623, 0.936], [6.641, 11.009, 1.465], [8.56, 11.116, 5.385], [8.013, 5.78, 7.512], [0.216, 9.864, 10.866], [11.557, 10.782, 5.42], [2.919, 3.947, 6.718], [8.417, 6.059, 10.631], [3.038, 6.316, 5.09], [8.916, 9.408, 2.374], [11.331, 6.502, 1.155], [6.72, 9.563, 3.923], [6.932, 3.531, 5.821], [4.538, 8.209, 3.929], [0.991, 7.579, 5.787], [10.361, 3.444, 3.369], [9.287, 11.537, 0.713], [11.812, 9.401, 7.98], [9.697, 10.256, 10.119], [4.53, 4.131, 4.362], [11.723, 9.141, 1.876], [1.557, 5.516, 11.857], [6.043, 6.729, 9.254], [1.377, 4.712, 9.029], [1.925, 7.378, 1.531], [5.879, 10.355, 6.226], [0.851, 11.978, 7.463], [9.447, 7.811, 0.265], [9.457, 3.359, 7.047], [9.433, 4.643, 0.725], [10.127, 1.946, 1.014], [11.427, 1.785, 5.736], [7.387, 4.107, 2.816], [11.889, 1.912, 8.89], [12.091, 12.032, 0.847], [6.436, 1.561, 3.748], [4.867, 3.1, 1.817], [4.733, 5.901, 1.984], [11.029, 7.372, 10.308], [0.019, 3.933, 1.385], [8.813, 6.572, 2.594], [11.636, 4.694, 5.663], [6.749, 3.845, 8.568], [10.111, 0.192, 7.159], [6.782, 0.893, 6.574], [2.666, 2.149, 8.839], [5.238, 5.6, 6.804], [6.304, 8.175, 1.608], [1.102, 2.818, 11.131], [6.559, 6.579, 4.117], [9.004, 5.017, 4.986], [4.348, 8.296, 6.366], [0.483, 5.968, 3.482], [10.744, 7.727, 3.926], [7.608, 8.118, 6.203], [2.129, 9.74, 6.357], [7.164, 8.876, 10.561], [4.162, 4.615, 9.276], [2.11, 10.334, 0.689], [10.433, 7.089, 6.504], [2.429, 4.478, 2.354], [7.68, 10.796, 8.186], [8.986, 1.723, 4.94], [1.634, 0.109, 10.527], [10.517, 0.104, 3.264], [8.836, 8.037, 8.673], [11.176, 4.824, 10.728]], "Ta": [[10.154, 12.085, 5.158], [10.308, 3.471, 5.262], [10.087, 7.931, 2.08], [11.081, 9.087, 9.696], [1.459, 9.069, 1.964], [10.049, 6.081, 11.644], [1.006, 5.533, 1.646], [2.775, 8.231, 5.274], [11.704, 6.589, 5.064], [5.991, 8.666, 5.416]], "Ti": [[6.535, 2.609, 2.266], [7.896, 10.414, 9.911]]}}, "run_times": ["melt and quench on the learned potential PET-MAD-S 1.6 (with VASP's single points, to correct its pressure), 6 runs (98 to 101 atoms): 7,853 to 17,191 s each on 4 vCPUs (AMD EPYC).", "r²SCAN+rVV10 relaxation in VASP, 6 runs (98 to 101 atoms): 694 to 2,454 s each on 16 vCPUs (AMD EPYC, Intel Xeon).", "r²SCAN response to a field in VASP, 4 runs (98 to 101 atoms): 1,497 to 4,153 s each on 16 vCPUs (AMD EPYC, Intel Xeon).", "r²SCAN+rVV10 force constants in VASP, 4 runs (98 to 101 atoms): 882 to 3,541 s each on 16 vCPUs (AMD EPYC, Intel Xeon).", "r²SCAN+rVV10 elastic constants in VASP, 6 runs (98 to 101 atoms): 1,553 to 3,045 s each on 16 vCPUs (AMD EPYC, Intel Xeon).", "HSE06 levels in VASP, 4 runs (98 to 101 atoms): 243 to 413 s each on 16 vCPUs (AMD EPYC, Intel Xeon).", "r²SCAN optical spectrum in VASP, 4 runs (98 to 101 atoms): 1,001 to 2,341 s each on 16 vCPUs (AMD EPYC, Intel Xeon).", "r²SCAN response to a field in VASP (again, by damped steps, as the Born charges had missed their sum rule) (101 atoms): 4,518 s on 16 vCPUs (Intel Xeon)."]}